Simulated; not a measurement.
{"formula": "CuInSeS", "space_group": "I2_12_12_1", "property": "effective masses", "method": {"name": "r²SCAN without spin–orbit coupling or phonons, as the bare bands' conductivity masses, averaged over each edge's carriers at 300 K", "program": "The DFT code and BoltzTraP2 26.3.1"}, "notes": ["A carrier's mass is the harmonic mean over directions.", "The distance to the next band is the least at one k-point, among the states within 0.1 eV of the edge.", "A density-of-states mass gives the effective density of states at 300 K, and can lie under the conductivity mass where a band isn't parabolic.", "Spin–orbit coupling on its heavy atoms can change the masses markedly.", "The remaining notes are on the crystal's structure and ground state.", "r²SCAN puts Cu's and Ag's filled d levels too high, so such a compound's gap is typically 0.6 to 1.1 eV too narrow, and can close."], "caution": "Some of these results are doubtful; see the notes after them.", "structure": {"cell": {"a": 5.653, "b": 5.663, "c": 11.411}, "sites": [["Cu", "4c", 0, 0.25, 0.14], ["In", "4c", 0, 0.25, 0.6274], ["Se", "4b", 0.25, 0.4639, 0], ["S", "4a", 0.2275, 0, 0.25]], "relaxed_in": "r²SCAN", "starting_structure": "a calculated one from the Materials Project"}, "values": {"electron_mass_mₑ": 0.065, "electron_masses_by_direction_mₑ": {"along b": 0.062, "along c": 0.065, "along a": 0.067}, "electron_density_of_states_mass_mₑ": 0.054, "effective_density_of_conduction_states_at_300_K_per_cm3": 3.1e+17, "conduction_bottom_at": "Γ", "distance_to_the_next_conduction_band_eV": 1.88, "hole_mass_mₑ": 0.9, "hole_masses_by_direction_mₑ": {"along c": 0.86, "along b": 0.89, "along a": 0.95}, "hole_density_of_states_mass_mₑ": 1.3, "effective_density_of_valence_states_at_300_K_per_cm3": 3.8e+19, "valence_top_at": "Γ", "distance_to_the_next_valence_band_eV": 0.01}, "ground_state": {"method": "r²SCAN", "program": "dft", "energy_above_hull_meV_per_atom": 5, "magnetic_order": "none"}, "notes_on_the_results": {"notes": ["The gap of these bands, 0.20 eV, is well under HSE06's with spin–orbit coupling, 0.94, so a light band's mass is probably too light."], "on_the_method": {"known_error": "These bands' gap is far from HSE06's, which our tests don't cover, and a light band's mass can then be off by a factor of two or more."}}, "run_times": {"this_property": ["r²SCAN single point with band energies (8 atoms, 128 k-points, bands at 58 k-points): 16 s on 4 vCPUs (AMD EPYC).", "r²SCAN single point with band energies, 5 runs (8 atoms, 128 k-points): from 12 s (bands at 226 k-points) to 24 s (bands at 320 k-points) on 16 vCPUs, summing to 94 s.", "BoltzTraP2, band interpolation and Boltzmann transport (8 atoms, 4 bands, 723 irreducible k-points): 35 s on 4 vCPUs (AMD EPYC).", "Together these used 28 vCPU-minutes."]}}